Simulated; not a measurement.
{"material": "amorphous In₂Si₂O₇ on GaSb", "family": "amorphous insulators on silicon, germanium and other cubic channels", "design": {"channel": "GaSb", "host": "Si", "guest": "In", "share": 0.5, "nitrogen": 0}, "what": "one periodic stack of amorphous In₂Si₂O₇ and GaSb(001), with two interfaces", "formula": "Ga48In32O124Sb40Si32", "method": "A stack is periodic, with two abrupt interfaces on GaSb(001), and has no native oxide, interlayer, hydrogen or fixed charge. Both of the channel's faces end in Ga. The insulator has just enough extra anions to take the electrons of the faces' cut bonds. The insulator was melted and quenched between the faces by the learned potential PET-MAD, with every mass set to 25 u, under restraints that keep the channel whole, its back bonds free of anions, the anions apart and the film unpolarised. Then r²SCAN relaxed it for up to about eight steps at one k-point, with the channel's inner planes held, and lined up the two sides by the potentials at their atoms. The insulator's edges are medians over 6 cells of the glass alone, which PET-MAD quenched and r²SCAN relaxed. They are from PBE0 with 1/ε∞ of exact exchange, in one snapshot of PET-MAD's zero-point and 300 K vibrations. The channel's edges are HSE06's at r²SCAN's lattice, with the valence edge raised as spin–orbit coupling raises r²SCAN's. The code is our DFT code, but for the channel's lattice and spin–orbit shift and the glass's ε∞, which are VASP's.", "check_against_measurements": {"summary": "This method failed its check, against internal photoemission from one group on 12 channels and photoemission from seven groups on silicon. Between channels, a change in the insulator's conduction edge over the channel's valence edge was 0.68 eV off (root mean square), where 0.5 was allowed and predicting no change gives 0.70. A change of insulator was 0.69 eV off for electrons, against 0.64, and 0.87 for holes, against 0.92. Without silica, both were about twice as far off as predicting no change. Against internal photoemission, the conduction edges of insulators other than silica lay 0.5 eV too low on silicon, on average, and 0.5 eV too high on germanium. Barriers for holes were 0.7 eV too high on average, and Al₂O₃'s and HfO₂'s on silicon 0.9 to 2.3 eV too high. Nine of the alloy channels weren't compared, SiGe among them. The channel's gap, which the barrier for electrons subtracts, is unchecked, as are the density, the permittivity and the bonds.", "properties": {}}, "caveats": ["The potential feels no long-range field, and it sets where the ions near the interface end up, and so the interface's dipole. Melting eight pairs again in r²SCAN moved their mean barriers by up to 0.7 eV, and the standard errors leave that out.", "A stack has a gap if r²SCAN gives it over 0.3 eV at its one k-point. The others are averaged in, and the mean is unsound if they are the majority.", "By our own rule, a cell is partly crystallised if its cations' strongest Bragg peak is over half a perfect crystal's. Glassy ones have 0.15 to 0.4 of it, and some lie between.", "The hybrid's gaps of these glasses can miss those of real films by about 2 eV either way. Silica's is 9.9 eV against a measured 8.9 (Afanas'ev and Stesmans, 2000)."], "this_stack": {"electron_barrier_ev": null, "hole_barrier_ev": null, "r2scan_gap_at_one_k_point_ev": 0.025}, "mean_of_all_stacks": {"electron_barrier_ev": null, "hole_barrier_ev": null, "percent_with_a_gap": 0.0}, "partly_crystallised": false, "strongest_bragg_peak_of_the_cations": 0.145, "mean_atom_of_the_channel_faces": {"bonds_to_insulator_anions": 2.125, "bonds_to_insulator_cations": 0.125, "bonds_along_the_face": 0.0, "share_with_under_four_bonds": 0.062}, "largest_force_left_ev_angstrom": 0.061, "quench_ps": 14.4, "structure_from_learned_potential": {"lattice_angstrom": [[12.272, 0.0, 0.0], [0.0, 12.272, 0.0], [0.0, 0.0, 35.071]], "sites_fractional": [["Ga", 0.9731, 0.9624, 0.4372], ["Ga", 0.2852, 0.262, 0.4462], ["Ga", 0.9763, 0.5246, 0.4329], ["Ga", 0.2765, 0.7846, 0.4335], ["Ga", 0.517, 0.0377, 0.4357], ["Ga", 0.7381, 0.2281, 0.4269], ["Ga", 0.5014, 0.4495, 0.4449], ["Ga", 0.7546, 0.7958, 0.4505], ["Sb", 0.1352, 0.3859, 0.4021], ["Sb", 0.3699, 0.1311, 0.392], ["Sb", 0.1231, 0.8743, 0.392], ["Sb", 0.3838, 0.6148, 0.4019], ["Sb", 0.629, 0.3774, 0.3894], ["Sb", 0.8799, 0.1116, 0.3891], ["Sb", 0.624, 0.88, 0.3977], ["Sb", 0.8569, 0.6452, 0.3889], ["Ga", 0.0112, 0.2572, 0.3539], ["Ga", 0.2496, 0.0021, 0.3494], ["Ga", 0.9986, 0.7462, 0.3485], ["Ga", 0.252, 0.5005, 0.3533], ["Ga", 0.4995, 0.2505, 0.3491], ["Ga", 0.746, 0.9962, 0.3487], ["Ga", 0.5003, 0.7459, 0.3536], ["Ga", 0.7559, 0.5053, 0.3479], ["Sb", 0.125, 0.125, 0.3062], ["Sb", 0.375, 0.375, 0.3062], ["Sb", 0.125, 0.625, 0.3062], ["Sb", 0.375, 0.875, 0.3062], ["Sb", 0.625, 0.125, 0.3062], ["Sb", 0.875, 0.375, 0.3062], ["Sb", 0.625, 0.625, 0.3062], ["Sb", 0.875, 0.875, 0.3062], ["Ga", 0.0, 0.0, 0.2624], ["Ga", 0.25, 0.25, 0.2624], ["Ga", 0.0, 0.5, 0.2624], ["Ga", 0.25, 0.75, 0.2624], ["Ga", 0.5, 0.0, 0.2624], ["Ga", 0.75, 0.25, 0.2624], ["Ga", 0.5, 0.5, 0.2624], ["Ga", 0.75, 0.75, 0.2624], ["Sb", 0.125, 0.375, 0.2187], ["Sb", 0.375, 0.125, 0.2187], ["Sb", 0.125, 0.875, 0.2187], ["Sb", 0.375, 0.625, 0.2187], ["Sb", 0.625, 0.375, 0.2187], ["Sb", 0.875, 0.125, 0.2187], ["Sb", 0.625, 0.875, 0.2187], ["Sb", 0.875, 0.625, 0.2187], ["Ga", 0.0, 0.25, 0.175], ["Ga", 0.25, 0.0, 0.175], ["Ga", 0.0, 0.75, 0.175], ["Ga", 0.25, 0.5, 0.175], ["Ga", 0.5, 0.25, 0.175], ["Ga", 0.75, 0.0, 0.175], ["Ga", 0.5, 0.75, 0.175], ["Ga", 0.75, 0.5, 0.175], ["Sb", 0.125, 0.125, 0.1312], ["Sb", 0.375, 0.375, 0.1312], ["Sb", 0.125, 0.625, 0.1312], ["Sb", 0.375, 0.875, 0.1312], ["Sb", 0.625, 0.125, 0.1312], ["Sb", 0.875, 0.375, 0.1312], ["Sb", 0.625, 0.625, 0.1312], ["Sb", 0.875, 0.875, 0.1312], ["Ga", 0.0035, 0.9933, 0.0877], ["Ga", 0.2497, 0.2482, 0.0863], ["Ga", 0.9989, 0.4989, 0.0843], ["Ga", 0.2503, 0.754, 0.0874], ["Ga", 0.5069, 0.9955, 0.0826], ["Ga", 0.7497, 0.2478, 0.0873], ["Ga", 0.5032, 0.4968, 0.0902], ["Ga", 0.7549, 0.7511, 0.0834], ["Sb", 0.1352, 0.3801, 0.0425], ["Sb", 0.3636, 0.1203, 0.0408], ["Sb", 0.1246, 0.868, 0.0411], ["Sb", 0.3822, 0.6238, 0.0497], ["Sb", 0.6223, 0.3777, 0.0454], ["Sb", 0.8844, 0.1265, 0.0476], ["Sb", 0.6303, 0.8665, 0.0378], ["Sb", 0.8871, 0.6285, 0.0378], ["Ga", 0.0197, 0.2413, 0.0017], ["Ga", 0.1948, 0.0327, 0.9962], ["Ga", 0.0706, 0.7021, 0.9916], ["Ga", 0.2783, 0.5043, 0.9975], ["Ga", 0.4658, 0.282, 0.004], ["Ga", 0.7968, 0.9678, 0.0036], ["Ga", 0.4976, 0.6719, 0.9883], ["Ga", 0.7251, 0.5239, 0.0007], ["O", 0.5218, 0.2392, 0.9558], ["O", 0.7869, 0.0752, 0.9667], ["O", 0.7677, 0.2485, 0.9199], ["O", 0.0883, 0.3316, 0.7333], ["O", 0.7073, 0.4101, 0.7425], ["O", 0.9443, 0.2874, 0.9555], ["In", 0.9971, 0.1587, 0.7244], ["O", 0.7288, 0.2553, 0.6847], ["O", 0.4756, 0.9025, 0.7869], ["O", 0.0953, 0.0637, 0.7557], ["In", 0.2906, 0.0179, 0.4973], ["O", 0.4585, 0.0608, 0.4854], ["Si", 0.0926, 0.8836, 0.54], ["O", 0.2533, 0.6378, 0.9073], ["O", 0.9113, 0.8202, 0.4534], ["In", 0.8412, 0.7708, 0.7643], ["O", 0.7295, 0.8987, 0.4908], ["O", 0.4158, 0.2814, 0.8686], ["O", 0.4291, 0.4604, 0.6912], ["O", 0.7786, 0.9318, 0.5822], ["O", 0.682, 0.6304, 0.8723], ["O", 0.7855, 0.2473, 0.478], ["O", 0.6692, 0.2281, 0.5969], ["Si", 0.8964, 0.993, 0.5793], ["Si", 0.5569, 0.7774, 0.6855], ["O", 0.956, 0.0377, 0.8222], ["O", 0.9102, 0.0408, 0.6966], ["O", 0.0778, 0.9154, 0.6722], ["O", 0.991, 0.9734, 0.919], ["Si", 0.1293, 0.3358, 0.6893], ["Si", 0.7109, 0.1089, 0.8481], ["O", 0.1807, 0.8217, 0.5649], ["O", 0.4171, 0.0668, 0.8475], ["Si", 0.2055, 0.9461, 0.6633], ["In", 0.311, 0.4131, 0.8489], ["Si", 0.4711, 0.1828, 0.8437], ["O", 0.4556, 0.2329, 0.8009], ["O", 0.2758, 0.6173, 0.6788], ["O", 0.8167, 0.4725, 0.8036], ["In", 0.9131, 0.1254, 0.9312], ["O", 0.2196, 0.9469, 0.8844], ["O", 0.9299, 0.6108, 0.6529], ["O", 0.256, 0.8512, 0.6356], ["Si", 0.9562, 0.7391, 0.8391], ["In", 0.6196, 0.9696, 0.7678], ["O", 0.1137, 0.6952, 0.62], ["In", 0.791, 0.0708, 0.4995], ["Si", 0.5725, 0.6969, 0.8788], ["In", 0.7861, 0.1755, 0.6325], ["O", 0.455, 0.5762, 0.6339], ["In", 0.4876, 0.7232, 0.5946], ["O", 0.7084, 0.6156, 0.535], ["Si", 0.5657, 0.499, 0.6284], ["In", 0.0584, 0.1602, 0.5171], ["O", 0.852, 0.4336, 0.6899], ["O", 0.9826, 0.7042, 0.7932], ["In", 0.5515, 0.7188, 0.785], ["O", 0.175, 0.1157, 0.8244], ["O", 0.3468, 0.3606, 0.9813], ["O", 0.378, 0.3278, 0.7426], ["Si", 0.3846, 0.3364, 0.6967], ["O", 0.3838, 0.7142, 0.7726], ["O", 0.135, 0.0008, 0.5259], ["Si", 0.7399, 0.591, 0.5798], ["O", 0.6015, 0.1806, 0.8547], ["O", 0.3477, 0.4516, 0.9056], ["O", 0.6292, 0.6158, 0.9796], ["In", 0.7403, 0.803, 0.5405], ["O", 0.4232, 0.3252, 0.4623], ["Si", 0.2236, 0.763, 0.6034], ["Si", 0.8359, 0.3529, 0.9356], ["O", 0.5931, 0.4983, 0.482], ["O", 0.0084, 0.6247, 0.4712], ["O", 0.4581, 0.1762, 0.593], ["O", 0.3865, 0.5792, 0.9638], ["O", 0.3602, 0.9987, 0.5527], ["O", 0.247, 0.3021, 0.8001], ["O", 0.903, 0.8804, 0.9815], ["O", 0.2177, 0.1713, 0.4828], ["Si", 0.9435, 0.8586, 0.9382], ["O", 0.2044, 0.0573, 0.636], ["In", 0.0657, 0.9952, 0.8643], ["Si", 0.3996, 0.5821, 0.6772], ["Si", 0.9675, 0.739, 0.4882], ["O", 0.9893, 0.1636, 0.8788], ["O", 0.2934, 0.7625, 0.8417], ["O", 0.8744, 0.276, 0.7418], ["O", 0.782, 0.7126, 0.5951], ["O", 0.851, 0.8145, 0.9099], ["Si", 0.5508, 0.2722, 0.5862], ["In", 0.3027, 0.1176, 0.5907], ["Si", 0.7289, 0.5148, 0.7708], ["O", 0.9205, 0.2751, 0.6199], ["O", 0.6823, 0.8143, 0.7673], ["O", 0.081, 0.4351, 0.6622], ["In", 0.9672, 0.389, 0.7735], ["O", 0.3274, 0.6958, 0.5898], ["O", 0.8831, 0.8616, 0.6515], ["O", 0.8075, 0.1906, 0.832], ["Si", 0.5167, 0.8826, 0.9324], ["O", 0.6801, 0.049, 0.6531], ["O", 0.4735, 0.7996, 0.9635], ["In", 0.109, 0.6023, 0.675], ["In", 0.7152, 0.8898, 0.64], ["O", 0.9033, 0.0802, 0.5453], ["O", 0.6548, 0.5088, 0.661], ["O", 0.0521, 0.8187, 0.8557], ["O", 0.9682, 0.3032, 0.5135], ["O", 0.0779, 0.2192, 0.6749], ["Si", 0.2024, 0.0563, 0.7805], ["O", 0.6901, 0.9971, 0.8238], ["O", 0.621, 0.5671, 0.7874], ["O", 0.1871, 0.6725, 0.7848], ["Si", 0.952, 0.9182, 0.6886], ["In", 0.8119, 0.533, 0.8616], ["In", 0.5255, 0.9884, 0.5418], ["Si", 0.9356, 0.1606, 0.8363], ["Si", 0.3661, 0.5789, 0.918], ["O", 0.9881, 0.8936, 0.5714], ["O", 0.0719, 0.8139, 0.5015], ["Si", 0.1512, 0.2481, 0.8286], ["O", 0.3382, 0.5536, 0.8221], ["O", 0.7382, 0.6518, 0.465], ["O", 0.0502, 0.6091, 0.7291], ["O", 0.4756, 0.6305, 0.8993], ["In", 0.3612, 0.8761, 0.7433], ["O", 0.3258, 0.8792, 0.4668], ["O", 0.7955, 0.6078, 0.7446], ["O", 0.9482, 0.6304, 0.8636], ["O", 0.151, 0.1854, 0.5716], ["O", 0.018, 0.255, 0.8134], ["In", 0.9184, 0.4354, 0.6344], ["Si", 0.3025, 0.9983, 0.9188], ["O", 0.8898, 0.7361, 0.5247], ["O", 0.5185, 0.8744, 0.7131], ["In", 0.3863, 0.9061, 0.8373], ["O", 0.0619, 0.503, 0.796], ["O", 0.8195, 0.4962, 0.5909], ["In", 0.7781, 0.5997, 0.6853], ["O", 0.6215, 0.1466, 0.4468], ["O", 0.8766, 0.4228, 0.8986], ["O", 0.0497, 0.7716, 0.9415], ["In", 0.0749, 0.4867, 0.9167], ["Si", 0.302, 0.6715, 0.807], ["O", 0.7771, 0.429, 0.9655], ["O", 0.5294, 0.3827, 0.6128], ["O", 0.259, 0.3333, 0.6811], ["O", 0.7989, 0.4547, 0.5007], ["O", 0.6037, 0.814, 0.9032], ["O", 0.7489, 0.0525, 0.8887], ["In", 0.5457, 0.2185, 0.4968], ["O", 0.2764, 0.9512, 0.7013], ["O", 0.5483, 0.8169, 0.6398], ["O", 0.4574, 0.2425, 0.6784], ["In", 0.7488, 0.8836, 0.871], ["O", 0.6441, 0.0961, 0.527], ["O", 0.2999, 0.1298, 0.7614], ["O", 0.1528, 0.5819, 0.981], ["In", 0.5889, 0.1487, 0.6908], ["O", 0.8426, 0.8027, 0.8285], ["O", 0.9349, 0.8361, 0.7234], ["O", 0.9225, 0.0585, 0.6179], ["O", 0.6907, 0.755, 0.6848], ["O", 0.4088, 0.9182, 0.9054], ["In", 0.3757, 0.283, 0.9272], ["O", 0.2535, 0.9383, 0.7895], ["O", 0.6143, 0.1149, 0.7452], ["O", 0.5265, 0.7578, 0.8413], ["In", 0.1814, 0.7752, 0.8924], ["In", 0.6494, 0.1365, 0.9386], ["O", 0.5397, 0.3146, 0.5424], ["O", 0.5728, 0.9909, 0.9465], ["Si", 0.7093, 0.5511, 0.4933], ["Si", 0.3485, 0.2445, 0.775], ["O", 0.4824, 0.6722, 0.6968], ["O", 0.1731, 0.3194, 0.8656], ["O", 0.0872, 0.125, 0.9782], ["In", 0.9467, 0.7428, 0.6144], ["O", 0.5722, 0.8283, 0.5567], ["O", 0.9162, 0.3908, 0.4452], ["Si", 0.8733, 0.3501, 0.4866], ["O", 0.9535, 0.0604, 0.4754], ["O", 0.3146, 0.1264, 0.9203], ["Si", 0.0736, 0.6175, 0.7738], ["In", 0.0568, 0.1669, 0.6197], ["O", 0.6109, 0.5823, 0.5937], ["Si", 0.7849, 0.3407, 0.7136], ["O", 0.2546, 0.9499, 0.9579]]}, "structure_after_r2scan": {"lattice_angstrom": [[12.272, 0.0, 0.0], [0.0, 12.272, 0.0], [0.0, 0.0, 35.071]], "sites_fractional": [["Ga", 0.9646, 0.9635, 0.4374], ["Ga", 0.2778, 0.2628, 0.4462], ["Ga", 0.9749, 0.5231, 0.4341], ["Ga", 0.2722, 0.7814, 0.4354], ["Ga", 0.5137, 0.0405, 0.4329], ["Ga", 0.7313, 0.23, 0.4269], ["Ga", 0.493, 0.4498, 0.4454], ["Ga", 0.7462, 0.796, 0.4503], ["Sb", 0.1333, 0.3881, 0.4025], ["Sb", 0.3648, 0.1345, 0.391], ["Sb", 0.12, 0.8737, 0.3939], ["Sb", 0.3805, 0.6145, 0.4036], ["Sb", 0.6237, 0.3787, 0.3901], ["Sb", 0.8748, 0.1128, 0.3896], ["Sb", 0.6207, 0.8808, 0.3969], ["Sb", 0.8568, 0.6423, 0.3891], ["Ga", 0.0098, 0.2572, 0.354], ["Ga", 0.2466, 0.9993, 0.3496], ["Ga", 0.9975, 0.7463, 0.3487], ["Ga", 0.2518, 0.5013, 0.3531], ["Ga", 0.4992, 0.2508, 0.3485], ["Ga", 0.7447, 0.9954, 0.3483], ["Ga", 0.4978, 0.7438, 0.3536], ["Ga", 0.7533, 0.5037, 0.3479], ["Sb", 0.125, 0.125, 0.3062], ["Sb", 0.375, 0.375, 0.3062], ["Sb", 0.125, 0.625, 0.3062], ["Sb", 0.375, 0.875, 0.3062], ["Sb", 0.625, 0.125, 0.3062], ["Sb", 0.875, 0.375, 0.3062], ["Sb", 0.625, 0.625, 0.3062], ["Sb", 0.875, 0.875, 0.3062], ["Ga", 0.0, 0.0, 0.2624], ["Ga", 0.25, 0.25, 0.2624], ["Ga", 0.0, 0.5, 0.2624], ["Ga", 0.25, 0.75, 0.2624], ["Ga", 0.5, 0.0, 0.2624], ["Ga", 0.75, 0.25, 0.2624], ["Ga", 0.5, 0.5, 0.2624], ["Ga", 0.75, 0.75, 0.2624], ["Sb", 0.125, 0.375, 0.2187], ["Sb", 0.375, 0.125, 0.2187], ["Sb", 0.125, 0.875, 0.2187], ["Sb", 0.375, 0.625, 0.2187], ["Sb", 0.625, 0.375, 0.2187], ["Sb", 0.875, 0.125, 0.2187], ["Sb", 0.625, 0.875, 0.2187], ["Sb", 0.875, 0.625, 0.2187], ["Ga", 0.0, 0.25, 0.175], ["Ga", 0.25, 0.0, 0.175], ["Ga", 0.0, 0.75, 0.175], ["Ga", 0.25, 0.5, 0.175], ["Ga", 0.5, 0.25, 0.175], ["Ga", 0.75, 0.0, 0.175], ["Ga", 0.5, 0.75, 0.175], ["Ga", 0.75, 0.5, 0.175], ["Sb", 0.125, 0.125, 0.1312], ["Sb", 0.375, 0.375, 0.1312], ["Sb", 0.125, 0.625, 0.1312], ["Sb", 0.375, 0.875, 0.1312], ["Sb", 0.625, 0.125, 0.1312], ["Sb", 0.875, 0.375, 0.1312], ["Sb", 0.625, 0.625, 0.1312], ["Sb", 0.875, 0.875, 0.1312], ["Ga", 0.0028, 0.993, 0.0879], ["Ga", 0.2493, 0.2483, 0.0871], ["Ga", 0.9977, 0.5009, 0.0854], ["Ga", 0.2481, 0.7567, 0.0877], ["Ga", 0.5, 0.9986, 0.0836], ["Ga", 0.745, 0.2519, 0.0879], ["Ga", 0.5034, 0.497, 0.09], ["Ga", 0.756, 0.7496, 0.0845], ["Sb", 0.1366, 0.3843, 0.0439], ["Sb", 0.3605, 0.1216, 0.0401], ["Sb", 0.1217, 0.8686, 0.0403], ["Sb", 0.3812, 0.6273, 0.0506], ["Sb", 0.6213, 0.3788, 0.0435], ["Sb", 0.8793, 0.128, 0.0486], ["Sb", 0.6339, 0.8734, 0.0397], ["Sb", 0.8857, 0.6286, 0.0382], ["Ga", 0.0134, 0.2505, 0.0057], ["Ga", 0.1916, 0.0343, 0.9972], ["Ga", 0.0651, 0.7002, 0.9927], ["Ga", 0.2768, 0.5061, 0.9986], ["Ga", 0.4635, 0.2818, 0.0038], ["Ga", 0.7971, 0.971, 0.0018], ["Ga", 0.4934, 0.6763, 0.9893], ["Ga", 0.7235, 0.529, 0.001], ["O", 0.5168, 0.2366, 0.956], ["O", 0.797, 0.0762, 0.9641], ["O", 0.7482, 0.2689, 0.924], ["O", 0.0754, 0.3343, 0.733], ["O", 0.6943, 0.4119, 0.7445], ["O", 0.9398, 0.2929, 0.9577], ["In", 0.9877, 0.164, 0.724], ["O", 0.7158, 0.2588, 0.686], ["O", 0.4646, 0.9068, 0.7871], ["O", 0.0759, 0.068, 0.7587], ["In", 0.2783, 0.0188, 0.4953], ["O", 0.4491, 0.0557, 0.4821], ["Si", 0.08, 0.8887, 0.5408], ["O", 0.2504, 0.6419, 0.9077], ["O", 0.9022, 0.8213, 0.4561], ["In", 0.8278, 0.7727, 0.7664], ["O", 0.7136, 0.8986, 0.4909], ["O", 0.4056, 0.2862, 0.8679], ["O", 0.4139, 0.4734, 0.6932], ["O", 0.7618, 0.9289, 0.5819], ["O", 0.6776, 0.6368, 0.873], ["O", 0.7756, 0.2513, 0.4784], ["O", 0.6285, 0.2209, 0.6048], ["Si", 0.8767, 0.9955, 0.5779], ["Si", 0.5398, 0.7868, 0.6846], ["O", 0.9425, 0.0408, 0.8266], ["O", 0.9091, 0.045, 0.6941], ["O", 0.0659, 0.9016, 0.6736], ["O", 0.0024, 0.9716, 0.9207], ["Si", 0.1167, 0.3413, 0.6888], ["Si", 0.6967, 0.1165, 0.8463], ["O", 0.1695, 0.8421, 0.5691], ["O", 0.4094, 0.0733, 0.8464], ["Si", 0.1908, 0.9422, 0.664], ["In", 0.2999, 0.4189, 0.8508], ["Si", 0.4588, 0.1911, 0.8408], ["O", 0.4342, 0.2421, 0.7988], ["O", 0.2567, 0.6246, 0.6792], ["O", 0.8073, 0.4771, 0.8044], ["In", 0.9435, 0.1256, 0.9391], ["O", 0.22, 0.9497, 0.8837], ["O", 0.9148, 0.616, 0.6535], ["O", 0.2478, 0.8457, 0.6386], ["Si", 0.9468, 0.743, 0.8402], ["In", 0.6092, 0.9722, 0.7671], ["O", 0.0984, 0.6992, 0.6191], ["In", 0.774, 0.0727, 0.4974], ["Si", 0.5686, 0.7043, 0.88], ["In", 0.7658, 0.1785, 0.6323], ["O", 0.4379, 0.5864, 0.6352], ["In", 0.4704, 0.7272, 0.5937], ["O", 0.6947, 0.6124, 0.5363], ["Si", 0.5475, 0.507, 0.6299], ["In", 0.0435, 0.1606, 0.5158], ["O", 0.8353, 0.439, 0.6912], ["O", 0.9709, 0.7063, 0.7943], ["In", 0.539, 0.7214, 0.7866], ["O", 0.164, 0.1214, 0.826], ["O", 0.346, 0.3631, 0.9819], ["O", 0.3453, 0.349, 0.7444], ["Si", 0.368, 0.3503, 0.699], ["O", 0.372, 0.7187, 0.7731], ["O", 0.1206, 0.0031, 0.5238], ["Si", 0.7238, 0.5914, 0.5811], ["O", 0.5902, 0.193, 0.8475], ["O", 0.3466, 0.4568, 0.9062], ["O", 0.6269, 0.6235, 0.9813], ["In", 0.7265, 0.7995, 0.5396], ["O", 0.4169, 0.3232, 0.4629], ["Si", 0.2096, 0.7667, 0.6041], ["Si", 0.8336, 0.36, 0.9365], ["O", 0.5847, 0.492, 0.4838], ["O", 0.9991, 0.624, 0.4728], ["O", 0.4121, 0.1989, 0.6054], ["O", 0.3835, 0.5838, 0.9646], ["O", 0.3541, 0.0117, 0.5504], ["O", 0.2267, 0.3112, 0.8026], ["O", 0.903, 0.8804, 0.9817], ["O", 0.2074, 0.1723, 0.482], ["Si", 0.9436, 0.86, 0.9383], ["O", 0.182, 0.0496, 0.6356], ["In", 0.0623, 0.9956, 0.8642], ["Si", 0.3814, 0.593, 0.6781], ["Si", 0.9576, 0.7378, 0.4899], ["O", 0.9839, 0.1663, 0.8822], ["O", 0.2851, 0.7679, 0.8419], ["O", 0.8632, 0.2799, 0.7422], ["O", 0.7685, 0.7122, 0.5956], ["O", 0.8493, 0.827, 0.9089], ["Si", 0.5147, 0.2731, 0.5914], ["In", 0.2796, 0.1147, 0.5898], ["Si", 0.7171, 0.5177, 0.7721], ["O", 0.9012, 0.2766, 0.6221], ["O", 0.6683, 0.8153, 0.7671], ["O", 0.0644, 0.4405, 0.6626], ["In", 0.955, 0.3905, 0.7751], ["O", 0.31, 0.6983, 0.5881], ["O", 0.8698, 0.8621, 0.6517], ["O", 0.7989, 0.1976, 0.8347], ["Si", 0.5153, 0.8898, 0.9347], ["O", 0.6703, 0.0491, 0.6562], ["O", 0.4691, 0.8048, 0.9648], ["In", 0.0904, 0.6091, 0.675], ["In", 0.7019, 0.8923, 0.6398], ["O", 0.8816, 0.0837, 0.5446], ["O", 0.6357, 0.5154, 0.663], ["O", 0.0465, 0.8201, 0.8558], ["O", 0.9589, 0.3057, 0.5135], ["O", 0.0685, 0.2237, 0.6741], ["Si", 0.1875, 0.0644, 0.7813], ["O", 0.6853, 0.0038, 0.8218], ["O", 0.6094, 0.5699, 0.7893], ["O", 0.1747, 0.6767, 0.7861], ["Si", 0.9396, 0.9181, 0.6885], ["In", 0.8051, 0.5334, 0.8635], ["In", 0.5144, 0.9765, 0.5337], ["Si", 0.9249, 0.1645, 0.8406], ["Si", 0.3634, 0.584, 0.9189], ["O", 0.9716, 0.8991, 0.5704], ["O", 0.0628, 0.8077, 0.5052], ["Si", 0.1375, 0.2533, 0.8322], ["O", 0.3271, 0.558, 0.8227], ["O", 0.7219, 0.6547, 0.4668], ["O", 0.0374, 0.615, 0.7299], ["O", 0.4724, 0.6375, 0.9007], ["In", 0.3503, 0.882, 0.7437], ["O", 0.3149, 0.8702, 0.4717], ["O", 0.781, 0.6112, 0.7454], ["O", 0.9388, 0.6344, 0.8649], ["O", 0.1282, 0.1816, 0.5718], ["O", 0.0054, 0.2598, 0.8171], ["In", 0.9029, 0.4378, 0.6362], ["Si", 0.2985, 0.0038, 0.9193], ["O", 0.8778, 0.733, 0.5262], ["O", 0.5053, 0.8864, 0.7119], ["In", 0.3747, 0.9133, 0.8376], ["O", 0.0513, 0.5054, 0.7963], ["O", 0.798, 0.4938, 0.594], ["In", 0.7619, 0.6056, 0.6859], ["O", 0.6193, 0.1431, 0.4485], ["O", 0.8792, 0.4195, 0.8971], ["O", 0.0453, 0.7683, 0.9415], ["In", 0.0673, 0.4903, 0.9171], ["Si", 0.2905, 0.6759, 0.8076], ["O", 0.7969, 0.4559, 0.9642], ["O", 0.5087, 0.3935, 0.6134], ["O", 0.246, 0.3445, 0.6803], ["O", 0.7928, 0.4587, 0.5012], ["O", 0.6002, 0.8205, 0.9047], ["O", 0.7206, 0.0609, 0.888], ["In", 0.5319, 0.2166, 0.4975], ["O", 0.2605, 0.9546, 0.7023], ["O", 0.5323, 0.8229, 0.6386], ["O", 0.4473, 0.2564, 0.6856], ["In", 0.7412, 0.8939, 0.8714], ["O", 0.63, 0.0957, 0.5277], ["O", 0.2765, 0.1438, 0.7604], ["O", 0.1499, 0.5824, 0.9817], ["In", 0.5748, 0.1538, 0.6908], ["O", 0.8337, 0.8078, 0.8295], ["O", 0.913, 0.8439, 0.7246], ["O", 0.8999, 0.0601, 0.6171], ["O", 0.6726, 0.7594, 0.6842], ["O", 0.41, 0.9304, 0.9074], ["In", 0.3738, 0.2863, 0.9274], ["O", 0.2437, 0.9485, 0.7897], ["O", 0.6011, 0.118, 0.7453], ["O", 0.5213, 0.7658, 0.8427], ["In", 0.1747, 0.7786, 0.8939], ["In", 0.6525, 0.1395, 0.9397], ["O", 0.5045, 0.2981, 0.546], ["O", 0.5765, 0.9929, 0.9512], ["Si", 0.6989, 0.5505, 0.494], ["Si", 0.3243, 0.258, 0.7751], ["O", 0.4611, 0.686, 0.6974], ["O", 0.1637, 0.3228, 0.8694], ["O", 0.0802, 0.1309, 0.9804], ["In", 0.932, 0.746, 0.6132], ["O", 0.5564, 0.8221, 0.5538], ["O", 0.9076, 0.392, 0.4452], ["Si", 0.864, 0.3526, 0.4865], ["O", 0.9395, 0.0612, 0.4756], ["O", 0.304, 0.1325, 0.9208], ["Si", 0.0619, 0.6208, 0.7745], ["In", 0.0359, 0.1648, 0.6203], ["O", 0.5949, 0.5888, 0.5952], ["Si", 0.7712, 0.3441, 0.7149], ["O", 0.2468, 0.9533, 0.9575]]}, "definitions": "The barrier for holes is the channel's valence edge less the insulator's, and that for electrons is the insulator's conduction edge less the channel's. By our own rule, the glass's valence edge passes over one filled level for every 20 anions, which in oxides usually puts it 0.2 to 0.7 eV under the highest, and with nitrogen can put it further. Its conduction edge passes over up to as many empty levels that are spread over fewer than ten atoms.", "notes_on_the_results": {"why_null": "Most of this design's stacks have no gap, so charge can cross their interfaces and pin the line-up. The mean barriers are left null, as are those of each stack with no gap."}, "run_times": ["r²SCAN and HSE06 on the channel's crystal in our DFT code (8 atoms): 64 s on 16 vCPUs (AMD EPYC).", "melt, quench and vibrations of the glass with PET-MAD, 6 runs (121 atoms): 1,505 to 3,036 s each on 4 vCPUs (AMD EPYC, Intel Xeon).", "r²SCAN relaxation of the glass in our DFT code, 6 runs (121 atoms): 483 to 802 s each on 16 vCPUs (AMD EPYC, Intel Xeon).", "levels of the glass in our DFT code, once with HSE06 and twice with dielectric-dependent PBE0, 6 runs (121 atoms): 249 to 633 s each on 16 vCPUs (AMD EPYC, Intel Xeon).", "melt and quench of the insulator on the channel with PET-MAD, 10 runs (276 atoms): 669 to 1,914 s each on 16 vCPUs (AMD EPYC, Intel Xeon).", "r²SCAN relaxation of the stack in our DFT code, 10 runs (276 atoms): 491 to 1,558 s each on 16 vCPUs (AMD EPYC, Intel Xeon)."]}